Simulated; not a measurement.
{"formula": "At2Cl", "space_group": "C2", "property": "refractive index and optical absorption", "method": {"name": "r²SCAN+rVV10 by independent particles, moved to HSE06's gap, without excitons, local fields, phonons or spin–orbit coupling", "program": "dft", "known_error": "In our test on PbTe, whose gap spin–orbit coupling nearly closes, this method falsely made it a solar cell of 28% efficiency."}, "notes": ["Local fields would lower the index and the absorption most for light polarised perpendicular to its chains. If p, d or f levels of At form a band edge, spin–orbit coupling mixes them, which can brighten a weak or forbidden transition, though not one that parity forbids.", "The onsets share the error of HSE06's gap. We have no test against measurement on compounds of Po or At, and in our tests on 56 of Tl, Pb or Bi, HSE06 without spin–orbit coupling missed the measured gap by 0.5 eV on average, and was usually too wide.", "The remaining notes are on the crystal's structure and ground state.", "Nearly all the compounds of At from which the hull is built are copies of like elements' compounds, so a missing competing phase is likelier than usual.", "Spin–orbit coupling, left out unless a result names it, is strong in At. In our r²SCAN tests it raised four astatides' formation energies by 0.2 eV per At atom, lowered KAtF₄'s by as much, and narrowed the astatides' gaps by up to 0.9 eV.", "The gap in r²SCAN+rVV10 is typically 20 to 30% too narrow, by our tests.", "With spin–orbit coupling a gap in r²SCAN+rVV10 is usually too narrow, so it needn't be nearer the real one than the gap without."], "caution": "Some of these results are doubtful; see the notes after them.", "structure": {"cell": {"a": 7.159, "b": 5.36, "c": 12.743, "beta": 102.45}, "sites": [["At", "2a", 0, 0, 0], ["At", "2b", 0, 0.2784, 0.5], ["At", "4c", 0.0739, 0.6235, 0.1796], ["Cl", "4c", 0.1604, 0.2552, 0.3324]], "relaxed_in": "r²SCAN+rVV10", "starting_structure": "a guess, made by putting other elements into another crystal's structure, with its cell estimated from like compounds, by learned potentials and a fit to DFT's volumes"}, "values": {"refractive_index_at_long_wavelengths": 2.65, "electronic_permittivity": 7.01, "refractive_index_at_589_nm": 3.38, "refractive_index_at_589_nm_by_polarisation": {"nearly perpendicular to the bc plane": 2.41, "along b": 3.45, "at 4° from c": 4.07}, "birefringence_at_long_wavelengths": 0.993, "birefringence_at_589_nm": 1.657, "abbe_number": null, "onset_of_direct_absorption_at_1_per_μm_eV": 2.25, "onset_above_band_gap_eV": 0.21, "onset_of_direct_absorption_at_10_per_μm_eV": 2.33, "direct_absorption_at_589_nm_per_μm": 0, "efficiency_of_an_ideal_solar_cell_0.5_μm_thick_by_direct_absorption_percent": 15.8}, "ground_state": {"method": "r²SCAN+rVV10", "program": "dft", "energy_above_hull_meV_per_atom": 16, "magnetic_order": "none"}, "notes_on_the_results": {"notes": ["Spin–orbit coupling takes much of HSE06's gap, so this spectrum, which lacks it, may be far from the real one.", "Every transition is moved up by 0.61 eV, which makes the least direct gap 2.21 eV, as in HSE06. The band gap in HSE06 is 2.03 eV, and without phonons nothing is absorbed between the two.", "The transition across r²SCAN+rVV10's least direct gap, at Γ, is weak: its Kane energy 2|p|²/m is 0.13 eV, as a mean over polarisations. The first transition at that point whose mean Kane energy is 1 eV or more lies 1.79 eV higher.", "The polarisations' onsets lie close together: their spread, from where one reaches 1 per μm to where all do, is 0.04 eV.", "Up to 9 eV, the mean ε₂, smoothed, has peaks of 13 at 2.8 eV, 8.9 at 4.7 eV, 2.6 at 5.8 eV and 5.6 at 8.4 eV.", "The mean index rises by 1.0500 from 656 to 486 nm, for an Abbe number of 2.3, which doesn't count, since the crystal absorbs at or near those wavelengths.", "Sunlight (AM1.5G) offers 13.9 mA/cm² above the band gap of 2.03 eV, of which a film 500 nm thick on a mirror, with no reflection at its front, absorbs 10.0. With only the radiative loss of a perfect absorber with that gap, a film's efficiency would be 15.8%.", "Spin–orbit coupling, which is left out, narrows the least direct gap by 0.78 eV, and may move the onsets by as much. The absorption at 589 nm could then be much stronger. A solar cell's efficiency could be far from this one.", "The remaining notes are on the crystal's structure and ground state.", "The crystal's relaxation moved far from the starting structure."]}, "run_times": {"this_property": ["HSE06 single point with band energies (6 atoms, 75 k-points, bands at 6 k-points): 4.2 min on 16 vCPUs (AMD EPYC).", "r²SCAN+rVV10 single point with independent-particle optics, 2 runs (6 atoms, 100 k-points): 47 s (1 k-point for the optics, 14 empty bands) and 9.4 min (41 empty bands) on 4 vCPUs (Intel Xeon).", "Together these used 1.8 vCPU-hours."]}}